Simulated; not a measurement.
{"formula": "LiCaBiF6", "space_group": "P-31c", "property": "band gap", "method": {"name": "HSE06, without phonons or spin–orbit coupling, but for the values that name the coupling", "program": "dft", "known_error": "In our tests on 56 compounds of Tl, Pb or Bi, HSE06 without spin–orbit coupling missed the measured gap by 0.5 eV on average, and was usually too wide."}, "notes": ["The change that spin–orbit coupling makes to the gap is from HSE06 made self-consistent with it.", "In our tests on 16 gaps under 4 eV, HSE06 with the coupling was 0.2 eV narrower than measured on average, and it can be 1 eV narrower in an ionic crystal."], "values": {"band_gap_eV": 6.62, "gap_type": "direct", "valence_top_at": "Γ", "conduction_bottom_at": "Γ", "least_direct_gap_eV": 6.62, "band_gap_with_spin_orbit_eV": 5.6, "gap_type_with_spin_orbit": "indirect, but nearly direct", "least_direct_gap_with_spin_orbit_eV": 5.61}, "structure": {"cell": {"a": 5.468, "c": 9.953}, "sites": [["Li", "2c", "1/3", "2/3", 0.25], ["Ca", "2d", "2/3", "1/3", 0.25], ["Bi", "2b", 0, 0, 0], ["F", "12i", 0.0262, 0.3518, 0.1336]], "relaxed_in": "r²SCAN", "starting_structure": "a calculated one from the Alexandria database"}, "ground_state": {"method": "r²SCAN", "program": "dft", "energy_above_hull_meV_per_atom": 79, "band_gap_eV": 5.68, "band_gap_with_spin_orbit_eV": 4.67, "magnetic_order": "none"}, "run_times": {"this_property": ["HSE06 single point with band energies, 2 runs (18 atoms, bands at 1 k-point): 20 s (32 k-points) and 20 s (18 k-points) on 16 vCPUs (Intel Xeon).", "HSE06+SOC single point with band energies (18 atoms, 18 k-points, bands at 1 k-point): 2.7 min on 16 vCPUs (Intel Xeon).", "Together these used 53 vCPU-minutes."]}}